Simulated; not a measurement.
{"property": "binding energies and charge levels of a defect pair", "host": "silicon", "formula": "Si", "space_group": "Fd-3m", "defect": "C on a site of Si next to Te on a site of Si", "symbol": "C_Si–Te_Si", "method": "The defects' values and the gaps are calculated by DFT, and not measured. The main ones are the hybrid HSE06's, with r²SCAN's beside them where those were obtained. The program is the DFT code, a plane-wave PAW code, at 420 eV, with one mean-value k-point in each supercell. In every functional the cell is held at r²SCAN's lattice, and the host's sites and the distances between them are r²SCAN's. At each charge r²SCAN relaxed many starts in the small cell (sites, bonds made or broken, spins and random moves), and the best of those in the main cell. HSE06 then relaxed the best few at the charges that might be stable, with further starts where a carrier might settle on one atom. In the main cell the lowest states' energies add r²SCAN's change from that k-point to a 2×2×2 mesh. Charged cells have Kumagai and Oba's correction (Phys. Rev. B 89, 195205), by our own code, with the static permittivity. Band edges are the perfect crystal's in the same functional, a hybrid's from a coarse mesh plus r²SCAN's change to a fine one, and they aren't shifted to the measured gap. As a check of the size, r²SCAN's lowest structures were relaxed again in the large cell. There is no spin–orbit coupling, dispersion term or vibrational energy. Each run's spin is collinear and fixed. Open shells with no net spin were tried only on dangling bonds in a covalent crystal, or where some moments had turned over by themselves. Holes on separate anions were mostly tried only with parallel spins, so their net spin is undecided.", "known_error": "Against 60 measured levels of pairs, most of them in Si and none a deep one in an oxide, this method's HSE06 missed by 0.09 eV on average and by at most 0.42, so close levels or spins may be in the wrong order, and 14 of the 60 came out metastable or at or beyond a band's edge. Against 18 measured binding energies HSE06 missed by 0.21 eV on average and by at most 0.74, nearly always binding too strongly. Other functionals' values weren't checked against measurements. Levels in wide-gap oxides and nitrides are probably less sure, since they move with the share of exact exchange. The large cell moved about 95% of r²SCAN's levels and bindings by 0.09 eV or less, though it tends to move a layered host's further. Searching 61 defects again, with three times the random moves, found a lower state in HSE06 for 5 of them, by 0.2 to 0.5 eV, and at 7 of 183 stable charges.", "definitions": "The two parts are nearest neighbours of their kinds of site, and an interstitial lies beside its partner or on an atom beside it. A binding energy is the separate parts' energy less the pair's, so it's positive where they attract. At a fixed charge the parts share it in the cheapest way that their counted states allow, which may leave a hole (h⁺) or an electron (e⁻) to the crystal. At a given Fermi level each has its own stable charge, and electrons come and go at that level. A neutral defect is the lowest of its neutral state and its charged ones with their carriers given to the crystal, at the band's edge or self-trapped. Each charge has the lowest sites, shape and spin that were found for it, so a level may join states on unlike sites. Levels are thermodynamic. Stable charges, structures and unlabelled values are HSE06's. A level at or just beyond an edge is of a localised state, and may lie inside the real gap, above all where HSE06's is too narrow. Another functional's values are for the same charges, from its own valence band, and may lie outside its own gap. They're left out where no such state was obtained in it, or its lowest isn't counted. A state isn't counted if a carrier has over 30% of its weight spread on the far half of the atoms, so shallow, hydrogen-like levels are missing, and such a donor or acceptor shows as charged across the gap. Nor is one in which the host breaks down at an extreme charge, by joining its anions with more holes than the parts bring or by further atoms leaving their sites, though most that have a milder charge's shape do count, as do most pairs with v_O at +2. Such states weren't searched in full. A state's energy is its cell's less the perfect cell's, with its electrons exchanged at the valence band's top and no reservoir for its atoms. Its nearest atoms are in Å from its middle. An atom's moment is the spin in its share of the cell, which can be a neighbour's dangling bond's. A small v is a vacancy.", "notes_with_values_in_HSE06_unless_they_name_another_method": [], "band_gap_eV": {"HSE06": 1.14, "r2SCAN": 0.77}, "binding_energies": {"at_fixed_charge": [{"reaction": "C_Si(0) + Te_Si(+1) → C_Si–Te_Si(+1)", "binding_eV": {"HSE06": 0.52, "r2SCAN": 0.54, "r2SCAN_in_the_large_cell": 0.52}}, {"reaction": "C_Si(0) + Te_Si(0) → C_Si–Te_Si(0)", "binding_eV": {"HSE06": 1.01, "r2SCAN": 0.94, "r2SCAN_in_the_large_cell": 0.91}}], "by_fermi_level_in_HSE06": [{"fermi_level": "the valence band's top", "reaction": "C_Si(0) + Te_Si(+2) + e⁻ → C_Si–Te_Si(+1)", "binding_eV": {"HSE06": -0.22}}, {"fermi_level": "mid-gap", "reaction": "C_Si(0) + Te_Si(+2) + 2 e⁻ → C_Si–Te_Si(0)", "binding_eV": {"HSE06": 0.4}}, {"fermi_level": "the conduction band's bottom", "reaction": "C_Si(0) + Te_Si(0) → C_Si–Te_Si(0)", "binding_eV": {"HSE06": 1.01}}], "between_neutral_defects_in_HSE06": {"binding_eV": {"HSE06": 1.01}, "with_their_carriers_in_the_crystal": []}}, "stable_charges_in_HSE06": [1, 0], "charge_transition_levels": [{"transition": "(+1/0)", "above_valence_band_eV": {"HSE06": 0.52, "r2SCAN": 0.28, "r2SCAN_in_the_large_cell": 0.27}, "below_conduction_band_in_HSE06_eV": 0.62}], "parts_alone": {"C_Si": {"stable_charges_in_HSE06": [0], "charge_transition_levels": []}, "Te_Si": {"stable_charges_in_HSE06": [2, 1, 0], "charge_transition_levels": [{"transition": "(+2/+1)", "above_valence_band_eV": {"HSE06": 0.74, "r2SCAN": 0.4, "r2SCAN_in_the_large_cell": 0.4}, "below_conduction_band_in_HSE06_eV": 0.41}, {"transition": "(+1/0)", "above_valence_band_eV": {"HSE06": 1.01, "r2SCAN": 0.68, "r2SCAN_in_the_large_cell": 0.66}, "below_conduction_band_in_HSE06_eV": 0.13}]}}, "states": [{"method": "HSE06, with r²SCAN's change to the finer mesh in its energy", "charge": 2, "stable_for_fermi_levels_eV": null, "net_spin_μB": 0, "structure": "One C lies on a 4-fold site of Si, with 3 Si at 2.01 Å and 1 Te at 2.31 Å. One Te lies on a 4-fold site of Si, with 1 C at 2.31 Å and 3 Si at 2.67 Å. Those two atoms are 2.31 Å apart.", "energy_eV": {"HSE06": -5960.031}, "of_which_Kumagai_Oba_correction_eV": 0.467}, {"method": "HSE06, with r²SCAN's change to the finer mesh in its energy", "charge": 1, "stable_for_fermi_levels_eV": [0.0, 0.52], "net_spin_μB": 1, "structure": "One C lies 0.65 Å from a 4-fold site of Si, with 3 Si at 1.92 Å. One Te lies on a 4-fold site of Si, with 3 Si at 2.58 Å and 1 C at 2.97 Å. Those two atoms are 2.97 Å apart. Its largest moments, in μB, are 0.60 on C.", "energy_eV": {"HSE06": -5960.318}, "of_which_Kumagai_Oba_correction_eV": 0.129, "nearest_atoms": ["C -0.86 0.86 0.86", "Te 0.86 -0.86 -0.86", "Si 0.59 1.75 1.75", "Si -1.75 1.75 -0.59", "Si -1.75 -0.59 1.75", "Si -0.54 -2.39 -2.39", "Si 2.39 -2.39 0.54", "Si 2.39 0.55 -2.39"]}, {"method": "HSE06, with r²SCAN's change to the finer mesh in its energy", "charge": 0, "stable_for_fermi_levels_eV": [0.52, 1.14], "net_spin_μB": 0, "structure": "One C lies 0.74 Å from a 4-fold site of Si, with 3 Si at 1.86 to 1.87 Å. One Te lies on a 4-fold site of Si, with 3 Si at 2.57 to 2.58 Å and 1 C at 3.07 Å. Those two atoms are 3.07 Å apart.", "energy_eV": {"HSE06": -5959.796}, "of_which_Kumagai_Oba_correction_eV": 0, "nearest_atoms": ["C -0.90 0.88 -0.88", "Te 0.90 -0.88 0.88", "Si -1.72 -0.56 -1.72", "Si -1.72 1.72 0.56", "Si 0.55 1.72 -1.72", "Si 2.42 0.51 2.42", "Si 2.42 -2.42 -0.51", "Si -0.51 -2.41 2.40", "Si -3.20 3.20 -0.49", "Si -3.20 0.48 -3.20"]}], "search": {"charges_tried": [-2, -1, 0, 1, 2, 3, 4], "r2SCAN_relaxations_in_the_small_cell": 339, "r2SCAN_relaxations_in_the_main_cell": 17, "HSE06_relaxations": 5}, "host_crystal": {"lattice": "relaxed in r²SCAN", "primitive_cell_Å": ["0.0000 2.7221 -2.7221", "-2.7221 -2.7221 0.0000", "0.0000 2.7221 2.7221"], "atoms_Å": ["Si -2.0415 0.6805 -2.0416", "Si -0.6805 2.0416 2.0416"], "static_permittivity_in_r2SCAN_xx_yy_zz": [11.7, 11.7, 11.7], "supercells": {"small": {"atoms": 64, "nearest_image_Å": 10.9}, "main": {"atoms": 216, "nearest_image_Å": 16.3, "matrix": [[-3, -6, -3], [-3, 0, 3], [-3, 0, -3]], "k_point": [0.23, -0.23, -0.25]}, "large": {"atoms": 512, "nearest_image_Å": 21.8}}}, "run_times": ["search of many r²SCAN relaxations, four at a time, in the small cell, 10 runs (64 atoms): 483 to 1,042 s each on 16 vCPUs (AMD EPYC).", "r²SCAN relaxation, in the main cell, 21 runs: 70 to 295 s each on 8 vCPUs (AMD EPYC, Intel Xeon).", "HSE06 band edges, in the primitive cell (2 atoms): 7 s on 32 vCPUs (AMD EPYC).", "r²SCAN band edges, in the primitive cell, 2 runs (2 atoms): 6 to 14 s each on 32 vCPUs (AMD EPYC).", "HSE06 relaxation, in the main cell, 6 runs: 7 to 18 s each on one H100.", "r²SCAN single point, in the main cell on 2×2×2 k-points, 12 runs: 87 to 284 s each on 16 vCPUs (AMD EPYC).", "r²SCAN single point, in the main cell, 3 runs: 63 to 137 s each on 8 vCPUs (AMD EPYC).", "r²SCAN relaxation, in the large cell: 113 s on 32 vCPUs (AMD EPYC).", "r²SCAN relaxation, in the large cell, 3 runs: 10 to 19 s each on one H100."]}